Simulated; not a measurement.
{"formula": "Y3NiZn3Ge2", "space_group": "P-62m", "property": "surface energy and work function", "of": {"face": "(1 0 -1 0)", "termination": "Y, with Ge at 0.41 Å beneath it as cut"}, "method": {"name": "r²SCAN on a slab", "program": "dft", "known_error": "In our r²SCAN tests, work functions were 0.2 eV too low on average and up to 0.7 (37 faces of 16 crystals), and five elements' mean surface energies within 21% of measurement; compounds' are untested."}, "notes": ["The surface stress is rough: in our test on one face of a metal, it went from 0.8 to 1.9 N/m with the mesh and the thickness.", "The cut breaks 13.9 Y–Ge (2.96 Å), 13.9 Y–Y (3.60 Å), 13.9 Y–Zn (3.29 Å) and 7.0 Zn–Ge (2.71 Å) bonds per nm², for the two new faces together.", "The slab is bare and stoichiometric. A learned potential (PET-OMat) chose its cut and starting positions, from which r²SCAN relaxed it. A reconstruction may have been missed, and no other thickness was tried."], "values": {"surface_energy_J_per_m2": 1.38, "work_function_eV": 3.15, "tensile_surface_stress_averaged_over_directions_N_per_m": 1.1, "outer_atoms_move_out_from_slab_middle_A": {"Y": -0.07}}, "structure": {"cell": {"a": 6.829, "c": 4.211}, "sites": [["Y", "3f", 0.403, 0, 0], ["Ni", "1a", 0, 0, 0], ["Zn", "3g", 0.7729, 0, 0.5], ["Ge", "2d", "1/3", "2/3", 0.5]], "relaxed_in": "r²SCAN", "starting_structure": "a calculated one, made by putting other elements into a structure from the Materials Project or the Crystallography Open Database and relaxing it with the learned potential PET-OMat", "slab": {"atoms": 27, "thickness_A": 17.7, "surface_cell": {"a": 4.21, "b": 6.83, "gamma": 90.0}}}, "ground_state": {"method": "r²SCAN", "program": "dft", "energy_above_hull_meV_per_atom": 0, "magnetic_order": "none"}, "run_times": {"this_property": ["The learned potential PET-OMat, first guess at the structure, which DFT may not use (9 atoms): 8 s on 4 vCPUs (AMD EPYC).", "The learned potential PET-OMat, screening and relaxations of candidate slabs, 3 runs (at most 112 atoms): from 21 s (1 face) to 4.0 min (11 faces) on 16 vCPUs (AMD EPYC), summing to 5.3 min.", "r²SCAN relaxation in a fixed cell, 2 runs (27 atoms, cell with vacuum): 2.7 min (36 k-points, 5 steps) and 3.6 min (54 k-points, 6 steps) on 4 vCPUs (Intel Xeon 6975P-C).", "r²SCAN single point (27 atoms, 65 k-points, cell with vacuum): 59 s on 16 vCPUs (AMD EPYC).", "r²SCAN single point, 3 runs: from 1.8 min (9 atoms, 1,144 k-points) to 3.1 min (27 atoms, 104 k-points, cell with vacuum) on 4 vCPUs (Intel Xeon 6975P-C), summing to 6.8 min.", "r²SCAN relaxation in a fixed cell (27 atoms, 36 k-points, cell with vacuum, 5 steps): 21 s on 16 vCPUs (AMD EPYC).", "r²SCAN single point (27 atoms, 64 k-points, cell with vacuum): 29 s on 16 vCPUs (Intel Xeon).", "r²SCAN single point (9 atoms, 1,024 k-points): 41 s on 4 vCPUs (Intel Xeon).", "Together these used 2.8 vCPU-hours.", "These runs were for 3 cuts of its faces together."]}}